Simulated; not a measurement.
{"formula": "Zn3TeO6", "space_group": "R3", "property": "large polarons", "method": {"name": "r²SCAN, by Fröhlich's model and Feynman's solution of it, from the band masses, the Born charges and the vibrations at Γ", "program": "dft", "known_error": "In our tests on six simple semiconductors and halides, the electrons' coupling lay within 20% of the value that follows from measurements in five (listed by Devreese, arXiv:cond-mat/0004497) and was half of it in CuCl (whose measured phonon we took from memory), and holes, edges of d or f bands and compounds of Pb, Bi or Po weren't tested."}, "notes": ["Spin–orbit coupling is left out. Where an edge is made of the levels of Te, other than s levels, it can change that carrier's mass severalfold, and the other values change with the mass.", "Masses are in electron masses, at the polar phonons' energy from each band edge, and α is the Fröhlich coupling. The model leaves out short-range forces, which can trap a carrier whatever its α.", "Here k is in the reciprocal vectors of the cell that is given.", "The remaining notes are on the crystal's structure and ground state.", "The gap of an oxide of Zn, Cd, In or tetravalent Sn in r²SCAN is often half the real one."], "caution": "The crystal's structure or ground state is in some doubt; see the notes after the results.", "values": {"electron_frohlich_coupling": 1.36, "electron_polaron_binding_meV": 82, "electron_polaron_mass_m_e": 0.34, "hole_frohlich_coupling": 4.58, "hole_polaron_binding_meV": 290, "hole_polaron_mass_m_e": 9.0, "mean_longitudinal_polar_phonon_meV": 59}, "structure": {"cell": {"a": 5.19, "c": 13.794}, "sites": [["Zn", "3a", 0, 0, 0], ["Zn", "3a", 0, 0, 0.2201], ["Zn", "3a", 0, 0, 0.4919], ["Te", "3a", 0, 0, 0.7068], ["O", "9b", 0.0321, 0.6994, 0.7786], ["O", "9b", 0.0452, 0.3708, 0.2844]], "relaxed_in": "r²SCAN", "starting_structure": "a calculated one from the Open Quantum Materials Database"}, "ground_state": {"method": "r²SCAN", "program": "dft", "energy_above_hull_meV_per_atom": 30, "magnetic_order": "none"}, "notes_on_the_results": {"notes": ["ε∞ is 4.24 and ε₀ is 15.7, and 1/ε∞ − 1/ε₀, as a mean over directions, is 0.170. The longitudinal polar modes that screen most lie between 30 and 89 meV.", "Electrons, at Γ: the conductivity mass is 0.26, and α uses ⟨√m⟩² = 0.26. Summed over the polar modes, α is 1.36, and with a mean phonon of 59 meV the length √(ħ/2mω) is 15.6 Å. The polaron is bound by 81.9 meV, and its mass is 0.34.", "Holes, at a point near k = (0, 0, 0.7): the conductivity mass is 2.7, and α uses ⟨√m⟩² = 2.9. Summed over the polar modes, α is 4.58, and with a mean phonon of 59 meV the length √(ħ/2mω) is 4.7 Å. The polaron is bound by 290 meV, and its mass is 9.0. So heavy a carrier, with so short a length, may really be a small polaron, which this model doesn't describe. Another valley at a point near k = (0.1, 0.47, 0.85), 0.07 eV further from the gap, is left out. At Γ the valence bands are within 0.05 eV of this edge, which a parabola with that conductivity mass wouldn't be, so the holes' values are rough.", "The remaining notes are on the crystal's structure and ground state.", "The crystal lies 30 meV per atom above another structure of this formula, one built by analogy with a form of Zn₂CoTeO₆, in space group C2/c.", "Another structure of this formula, a measured one (COD 2211529) in space group C2/c, lies 23 meV per atom below the crystal."]}, "run_times": {"this_property": ["r²SCAN DFPT Γ-point phonons, permittivity and Born charges with their ground state (10 atoms, 162 k-points, further k-points of its own for the field's response): 48 s on 16 vCPUs (Intel Xeon).", "r²SCAN single point with band energies, 6 runs (10 atoms, 98 k-points): from 8 s (bands at 1 k-point) to 32 s (bands at 134 k-points) on 4 vCPUs (Intel Xeon), summing to 91 s.", "Together these used 19 vCPU-minutes."]}}